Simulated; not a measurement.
{"formula": "ZnV2O6", "space_group": "C2/m", "property": "a calculation that gave no result", "of": {"calculation": "a search for hops in a learned potential", "settings": {"ion": "O", "by": "interstitial"}}, "method": {"name": "a search for hops in a learned potential, for the crystal as relaxed in r²SCAN", "program": "UPET 0.3.1, and the DFT code"}, "notes": ["The remaining notes are on the crystal's structure and ground state.", "A measured crystal that otherwise matches it is reported with a distortion to a lower symmetry, which the calculated one lacks.", "In our tests on thirteen oxides of pentavalent V, the gap in r²SCAN was from 13% narrower than the measured one to 30% wider, and more often wider."], "structure": {"cell": {"a": 9.265, "b": 3.478, "c": 6.632, "beta": 110.34}, "sites": [["Zn", "2a", 0, 0, 0], ["V", "4i", 0.1958, 0, 0.6607], ["O", "4i", 0.0379, 0, 0.7276], ["O", "4i", 0.3059, 0, 0.4325], ["O", "4i", 0.3458, 0, 0.8888]], "relaxed_in": "r²SCAN", "starting_structure": "a calculated one from the Materials Project"}, "ground_state": {"method": "r²SCAN", "program": "dft", "energy_above_hull_meV_per_atom": 4, "magnetic_order": "none"}, "notes_on_the_results": {"notes": ["No barrier is given for interstitial O, since the search in the learned potential failed to reach the saddle of a hop that may decide the barrier, and a second search, in PET-OMat, gave no sound path either. So DFT had no sound path to calculate. The search ran in the learned potential PET-MAD, in a supercell of 72 atoms that repeats every 9.3 Å, with the crystal's lattice held. The interstitial and its saddles were then relaxed again in a cell of 288 atoms (13.9 Å), whose energies are given. The potential has no notion of charge. The interstitial can rest in several forms. Form A is at (0.68, 0.20, 0.11), with 1 V at 1.84 Å, 1 Zn at 2.06 Å and 1 O at 1.42 Å. Form B, which is 0.21 eV higher, is at (0.45, 0.32, 0.20), with 1 Zn at 1.94 Å, 1 V at 1.98 Å and 1 O at 1.44 Å. Form C, which is 0.21 eV higher, is at (0.01, 0.16, 0.66), with 1 V at 1.83 Å and 1 O at 1.43 Å. Form D, which is 0.32 eV higher, is at (0.74, 0.00, 0.07), with 1 V at 1.78 Å and 1 O at 1.42 Å. Energies are counted from the interstitial's lowest form. The interstitial's lowest hops are one from form C to form C, of 0.71 Å, with its saddle at 0.41 eV; one from form A to form D, of 0.95 Å along [2 0 −1], at 0.41 eV; one from form B to form B, of 0.75 Å, at 0.45 eV; one from form B to form C, of 0.75 Å, at 0.75 eV; one from form B to form C, of 2.97 Å, at 2.02 eV in the smaller cell. A saddle that is given only for the smaller cell couldn't be followed into the larger. Of 40 candidate hops, 5 were followed to a saddle. As the potential relaxes them, without DFT, the hops that it followed to a saddle cross the crystal along b at 2.02 eV, which is at best an upper limit. That figure doesn't count as a value. Halfway along, and roughly relaxed by the potential in the smaller cell, 2 hops whose saddles weren't reached lie at 0.01 eV and 0.45 eV. The search broke down there, so that is no result. One of their bands had its highest image at 1.38 eV when given up, which is no result either. The search was then repeated with PET-OMat as the potential. As the potential relaxes them, without DFT, the hops that it followed to a saddle cross the crystal along b at 0.91 eV, which is at best an upper limit. That figure doesn't count as a value. Halfway along, and roughly relaxed by the potential in the smaller cell, 3 hops whose saddles weren't reached lie at 0.00 eV, 0.17 eV (though its saddle is probably over 0.30) and 0.35 eV. The search broke down there, so that is no result. One of their bands had its highest image at 1.22 eV when given up, which is no result either. Every barrier, place, length and energy here, but the perfect crystal's, comes from structures that the learned potential relaxed and DFT didn't. Fixed settings of the search for hops, unless a run says otherwise: BFGS relaxes the defect's forms to 0.015 eV/Å or for 150 steps, whichever comes first. Each hop is first relaxed halfway along, in up to 5 of the roomiest ways past the atoms in between. Only hops that may bear on a barrier, and a few more, get a band, by one of those ways. Another way gets one only if its middle lies below that band's top, so a lower way can be missed. A band starts with 5 to 9 images between its ends, and has springs of 1 eV/Å² and the improved tangent. FIRE moves it to 0.3 eV/Å or for 25 steps, and then, with its top image climbing and looser limits for the others, to 0.04 eV/Å or for 80 steps. A band that passes a resting place is split there. A top image that hasn't settled is then moved on its own, by BFGS. A hop is given up if its ends relax to other places, if over 0.12 eV/Å is left on its top image, or if an atom jumps over 2.2 Å between images. In a larger cell BFGS relaxes each form and saddle to 0.01 eV/Å or for 110 steps, with a saddle kept from moving along its band. Any band still running 120 minutes into the search is stopped, and so is any relaxation at 180 minutes. Within one search, any second potential only recalculates the energies, with no atom moved, and its figures aren't given here."]}, "run_times": {"this_calculation": ["The learned potential PET-MAD, relaxations and nudged elastic bands for an interstitial's hops, then single points of the smaller cell in PET-OMat (73 atoms, at least 5 paths, minima and saddles relaxed again with 289 atoms): 82 min on 16 vCPUs (AMD EPYC).", "The learned potential PET-OMat, relaxations and nudged elastic bands for an interstitial's hops, then single points of the smaller cell in PET-MAD (73 atoms, at least 8 paths, minima and saddles relaxed again with 289 atoms): 46 min on 16 vCPUs (AMD EPYC).", "Together these used 34 vCPU-hours."]}}